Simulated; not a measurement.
{"subject": "Segregation of Cl in place of Ni to the coincidence interface of Si-terminated NiSi2(111) with Ta-terminated WC-type TaN(0001)", "series": ["Guests in place of Ni at the coincidence interface of Si-terminated NiSi2(111) with Ta-terminated WC-type TaN(0001), in which the guest changes", "Cl in place of Ni at the interfaces of NiSi2 (fluorite), in which the other material or the faces that meet changes"], "method": "Plane-wave PAW r²SCAN, at a cutoff of 510 eV, with no spin–orbit coupling, zero-point energy or entropy. The periodic cell has 189 sites and one guest for every 0.88 nm² of the interface, 10.1 Å from its images. Its size is fixed, and its second interface, whose atoms are held, is 16.1 Å away across the NiSi2. The learned potential PET-MAD proposed forms at the interface from 30 starts. r²SCAN relaxed 3 of those forms, mostly the likeliest to be lowest. The perfect crystal, in a cell of 96 sites, was searched likewise. Throughout, the perfect crystal included, the guest replaces one Ni atom. It may prefer another sort of site, which isn't compared here. A guest beside a vacancy wasn't tried, and a large one may lie lower there. Nor was it tried on the sites of the TaN or inside that, where it may lie lower. Relaxations ran to 0.015 eV/Å, looser than the program's default, on 4 k-points with a Gaussian smearing of 0.25 eV. Each energy is a single point on 24 k-points, at a smearing of 0.15 eV, with a search for lower electronic states, extrapolated to no smearing. In those the program solves a few k-points and interpolates to the rest, which isn't its default, and the search's trials take a coarser mesh. The other cells' meshes are about as dense. The other methods are such single points on r²SCAN's lowest structures, scaled to their own volume of NiSi2: PBEsol (480 eV, lengths × 1.0007) and RPBE (480 eV, lengths × 1.0174). Neighbours are an element's atoms up to 1.25 times as far as its nearest. A segregation energy is a form's energy less that of the guest's lowest form in the perfect crystal, so a negative one means that the interface binds it. Whether the guest would dissolve or precipitate isn't tested.", "known_errors": "In our tests on 6 cases at interfaces, twice the area moved the lowest segregation energy by 0.04 eV on average (8% of the mean size, and at most 0.11 eV), and the change in the work of separation by 0.07 eV on average (8% of the mean size, and at most 0.18 eV). Harder searches on other potentials found a form over 0.05 eV lower, in the bulk or at the interface, in none of 20 random cases, and on the faces in 4 of 20. None of those tests had a compound wire or SiO2. ", "lab_check": "Too few measurements could be compared to pass or fail our segregation energies at interfaces. Against the only one, a loosely measured enthalpy at Al's interface with Al₂O₃, r²SCAN bound the guest too weakly, by 57% of the measured size.", "clean_interface": {"method": "r²SCAN", "surface_cells_of_wire_and_partner": [7, 12], "angle_between_their_shortest_lattice_vectors_deg": 10.9, "wire_strain_percent": 0, "partner_principal_strains_percent": [-1.0, -1.0], "wire_thickness_A": 16.1, "partner_thickness_A": 10.9, "wire_atoms_in_a_full_layer": 21, "wire_atoms_added_at_the_interface": 0, "wires_outer_layers": [{"atoms": 21, "spacing_from_the_partners_first_layer_A": 2.84}], "pairs_across_the_interface": {"Ni-N": {"shortest_A": 4.12}, "Ni-Ta": {"shortest_A": 3.01, "within_3.53_A": {"pairs_per_nm2": 13.7, "mean_A": 3.1}}, "Si-N": {"shortest_A": 3.57}, "Si-Ta": {"shortest_A": 2.47, "within_3.37_A": {"pairs_per_nm2": 30.7, "mean_A": 2.84}}}, "a_layer_of_the_wire": "It has 3 planes, over which its values are means. The outermost plane is 2.12 Å from the partner's first layer.", "work_of_separation_J_m2": 3.55, "work_of_adhesion_against_a_perfect_face_J_m2": 3.55, "work_of_parting_one_layer_within_the_wire_J_m2": 2.13, "found_by": "learned potentials' searches over translations and the number of the wire's formula units, with the lowest forms relaxed in r²SCAN. The orientation and termination were chosen, and the interface was kept sharp."}, "in_the_perfect_crystal": [{"form": "in place of Ni", "r²SCAN": {"site_without_the_guest": {"neighbours": "8 Si at a mean 2.33 Å", "Voronoi_volume_A3": 11.0}, "guest_off_that_site_A": 1.21, "guest_to_neighbours_A": {"Si": [2.15, 2.15, 2.44, 2.44]}, "guest_Voronoi_volume_A3": 15.1, "largest_move_of_the_host_A": 0.54, "guest_Bader_charge_e": -1.11}}], "at_the_interface": [{"form": "in place of Ni, 0.5 Å from the plane (the roomiest site)", "such_places_per_nm2": 3.41, "r²SCAN": {"site_without_the_guest": {"neighbours": "7 Si at a mean 2.39 Å and 3 Ta at a mean 3.32 Å", "Voronoi_volume_A3": 13.1}, "guest_off_that_site_A": 1.46, "guest_to_neighbours_A": {"Ta": [2.34, 2.35, 2.42], "Si": [2.61, 2.7, 2.79, 3.07], "N": [3.08], "Ni": [3.21, 3.26]}, "guest_Voronoi_volume_A3": 16.1, "largest_move_of_the_host_A": 0.73, "guest_Bader_charge_e": -0.82, "segregation_energy_eV": -2.6}}, {"form": "in place of Ni, 0.6 Å from the plane", "such_places_per_nm2": 1.14, "r²SCAN": {"site_without_the_guest": {"neighbours": "7 Si at a mean 2.37 Å and 3 Ta at a mean 3.11 Å", "Voronoi_volume_A3": 12.4}, "guest_off_that_site_A": 1.01, "guest_to_neighbours_A": {"Ta": [2.41, 2.42, 2.42], "Si": [2.69, 2.7, 2.7, 3.07, 3.07, 3.08, 3.33], "N": [3.14]}, "guest_Voronoi_volume_A3": 15.7, "largest_move_of_the_host_A": 0.45, "guest_Bader_charge_e": -0.85, "segregation_energy_eV": -1.64}}, {"form": "in place of Ni, 1.3 Å from the plane (the tightest site)", "such_places_per_nm2": 3.41, "r²SCAN": {"site_without_the_guest": {"neighbours": "7 Si at a mean 2.28 Å", "Voronoi_volume_A3": 11.1}, "guest_off_that_site_A": 0.92, "guest_to_neighbours_A": {"Si": [2.14, 2.51, 2.66], "Ta": [2.4]}, "guest_Voronoi_volume_A3": 16.3, "largest_move_of_the_host_A": 0.64, "guest_Bader_charge_e": -0.94, "segregation_energy_eV": -1.03}}], "lowest_form": {"segregation_energy_eV": {"r²SCAN": -2.6, "PBEsol": -2.47, "RPBE": -2.42}, "agreement": "The methods agree on the sign. In r²SCAN, PBEsol and RPBE the interface binds the guest. They span 0.18 eV, or 7% of the largest."}, "cohesion": {"method": "The cell is parted between its two materials by 13 Å of vacuum, with a dipole correction, and relaxed. The change in the work of separation is the guest's energy on the faces less that in its lowest form at the interface (Rice and Wang's measure), so a positive one strengthens it and a negative one embrittles it. This is ideal brittle parting, with no plasticity, and it matters only as far as the guest gathers there. r²SCAN relaxed 2 of the potential's forms on the faces. The two materials stay joined at the cell's second interface.", "lab_check": "This sort missed its lab check, of the sign of a guest's effect on adhesion. With the guest in the lowest form that counted on either face, r²SCAN (in some cases r²SCAN+rVV10) had the right sign in 12 of 13 cases where it lowers a measured adhesion, and in 6 of 11 where it raises one (3 of 11 before we found values on oxides' faces unsound, and stopped counting them). With the guest kept on the wire's face those were 9 of 13 and 9 of 11. Most of the measurements are loose, and a bare face can be far more reactive than a real one.", "doubts": ["Some of these results are doubtful; see the notes after them."], "with_the_guest_on_the_face_of_the_wire": {"form": "2.0 Å beyond the outermost plane of the face of NiSi2, with one Ni site left empty 3.2 Å away", "r²SCAN": {"site_without_the_guest": {"neighbours": "7 Si at a mean 2.31 Å"}, "guest_off_that_site_A": 3.21, "guest_to_neighbours_A": {"Si": [2.07]}, "largest_move_of_the_host_A": 0.14, "guest_Bader_charge_e": -0.77, "change_in_work_function_eV": 0.24, "segregation_energy_eV": -5.54}, "change_in_work_of_separation_eV_per_guest": {"r²SCAN": -2.95, "PBEsol": -2.33, "RPBE": -2.58}, "at_this_coverage": {"r²SCAN": {"J_m2": -0.54, "percent_of_the_clean_work": -15.1}}, "agreement": "The methods agree on the sign. In r²SCAN, PBEsol and RPBE it lowers the work of this parting, which isn't the easiest. They span 0.62 eV, or 21% of the largest."}, "with_the_guest_on_the_face_of_the_other_material": {"form": "1.8 Å beyond the outermost plane of the face of TaN, with one Ni site left empty on the other face", "r²SCAN": {"site_without_the_guest": {"neighbours": "7 Si at a mean 2.31 Å"}, "guest_to_neighbours_A": {"Ta": [2.53, 2.53, 2.53], "N": [3.27]}, "largest_move_of_the_host_A": 0.14, "guest_Bader_charge_e": -0.69, "change_in_work_function_eV": -0.25, "segregation_energy_eV": -7.05}, "change_in_work_of_separation_eV_per_guest": {"r²SCAN": -4.45, "PBEsol": -3.88, "RPBE": -3.87}, "at_this_coverage": {"r²SCAN": {"J_m2": -0.81, "percent_of_the_clean_work": -22.8}}, "agreement": "The methods agree on the sign. In r²SCAN, PBEsol and RPBE it lowers the work of separation of the interface. They span 0.58 eV, or 13% of the largest."}, "notes_on_the_results": {"doubts": ["In r²SCAN, on the faces, the cell without the guest is magnetic, which may be an artefact.", "The clean NiSi2 parts more easily within itself, so this isn't where the joint would break, and its own atoms may also gain by staying on the other face."]}}, "structure": {"about": "The lowest form at the interface, relaxed in r²SCAN, in Å, from the guest outwards. The interface is normal to z.", "cell": [[9.52, 3.298, 0.0], [-7.616, 6.596, 0.0], [0.0, 0.0, 26.968]], "atoms": "Cl 0.00 0.00 0.00; Ta 1.56 0.51 1.68; Ta -1.33 1.08 1.61; Ta -0.39 -1.76 1.62; Si -0.17 -1.19 -2.32; Si -2.66 0.09 -0.46; Si 2.71 -0.57 -0.33; Si 2.13 2.16 -0.50; N -0.06 -0.09 3.07; Ni -2.07 -2.13 -1.20; Ni 1.79 -2.23 -1.57; Si -0.06 -3.23 -0.58; Si -0.47 3.22 -0.62; Si -1.98 2.03 -2.19; Ta 0.66 3.25 1.61; Si -0.14 0.95 -3.57; Ta 2.48 -2.31 1.54; Ta -3.23 -1.27 1.61; N -0.99 2.70 3.02; N -2.89 0.46 3.02; N 2.80 -0.65 3.06; N 1.87 2.12 3.11; Ni 3.82 0.91 -1.50; N 0.90 -2.84 3.05; N -1.94 -2.30 3.07; Ni -4.09 1.22 -1.65; Si 3.70 -1.22 -2.42; Ta -2.24 3.81 1.46; Ta -4.16 1.53 1.47; Si -4.00 -1.10 -2.20; Ta 4.40 -0.09 1.64; Ta 3.51 2.62 1.72; Si -2.08 -2.26 -3.62; Ta -1.32 1.02 4.48; Ta 1.54 0.46 4.50; Si 1.74 -2.27 -3.84; Ni -0.20 -1.27 -4.61; Ta -0.36 -1.74 4.50; Si 3.67 -3.29 -0.66; Ni 1.70 2.09 -4.51; Si 3.62 1.04 -3.73; Ni -2.03 2.08 -4.55; Ta 0.59 3.22 4.49; Si 1.71 -0.08 -5.31; Ta 2.50 -2.29 4.47; Ta -3.21 -1.19 4.51; Si 5.62 -0.18 -0.60; Si -4.01 1.04 -3.86; Si -2.03 -0.09 -5.32; Si 1.68 4.23 -3.55; N -3.85 3.21 2.98; N 0.91 4.87 3.08; Si -5.82 0.63 -0.40; N 4.75 1.55 3.12; N -0.06 -0.09 5.93; Ni 3.64 -1.18 -4.66; Ni -3.93 -1.19 -4.55; Si -0.14 3.22 -5.26; Ni 5.51 -2.29 -1.61; Ta -2.27 3.77 4.45; Ta 3.46 2.66 4.52; Ta -4.16 1.57 4.46; Ta 4.40 -0.10 4.50; Si -0.19 -3.44 -5.34; N 1.86 2.11 5.92; N 5.69 -1.18 3.03; N -5.72 1.01 3.06; N -1.01 2.67 5.92; N 2.81 -0.65 5.93; N -2.90 0.47 5.93; N 0.91 -2.83 5.94; N -1.95 -2.29 5.95; Si -6.02 2.21 -2.28; Si -0.15 -1.22 -6.88; Si 5.54 -2.32 -3.85; Si -3.98 3.17 -5.28; Si 1.75 2.10 -6.81; Si -2.01 2.11 -6.84; Ta 7.30 -0.62 1.57; Ta -7.03 2.09 1.61; Ta 1.53 0.45 7.34; Ta -1.33 1.02 7.37; Ta -0.37 -1.73 7.41; Si 5.55 -0.07 -5.30; N 0.91 4.87 5.93; N 4.73 1.55 5.94; N -3.85 3.21 5.92; Ni -5.95 2.10 -4.56; Si 7.43 -1.09 -2.10; Ni 1.73 -0.09 -7.65; Si 3.65 -1.18 -6.91; Si -5.91 -0.12 -5.25; Ni -2.02 -0.06 -7.65; Si -3.92 -1.19 -6.84; Ta 0.58 3.22 7.34; Ni -7.94 1.13 -1.14; Ta 2.49 -2.29 7.39; Ta -3.22 -1.19 7.41; Ni -0.12 3.25 -7.61; N 5.67 -1.19 5.93; N -5.74 1.02 5.93; Ni -0.12 -3.43 -7.66; Si -0.12 1.06 -8.42; Ta 3.45 2.66 7.35; Ta 7.26 -0.64 4.50; Ta 4.40 -0.10 7.38; Ta -2.27 3.76 7.39; Ta -7.02 2.11 4.49; Ta -4.17 1.56 7.39; Ni 7.44 -1.15 -4.47; N -0.08 -0.07 8.79; Si -2.04 -2.29 -8.31; Si 1.79 -2.30 -8.38; Ni -3.94 3.18 -7.57; N 1.85 2.11 8.68; Si 3.65 0.99 -8.41; N 2.79 -0.65 8.78; N -1.01 2.68 8.78; Si -5.87 2.08 -6.85; N 0.90 -2.82 8.83; N -2.93 0.45 8.83; Si -3.95 1.01 -8.38; N -1.96 -2.29 8.89; Ni 5.57 -0.10 -7.62; Ni -5.83 -0.13 -7.60; N 4.71 1.53 8.79; N 0.93 4.88 8.79; Si 1.79 -0.08 -9.97; Si -1.99 -0.05 -9.95; Si 7.48 -1.17 -6.81; N -3.86 3.21 8.86; Ta 1.51 0.53 10.15; Si 5.57 -2.31 -8.37; Ta 7.25 -0.63 7.41; Ta -1.38 1.04 10.25; Ta -7.02 2.12 7.38; Si -0.08 3.23 -9.95; Ta -0.38 -1.65 10.37; Si -0.07 -3.42 -9.96; N -5.74 1.01 8.78; N 5.68 -1.19 8.83; Ta 0.65 3.20 10.15; Ni -0.09 1.06 -10.77; Ta 2.50 -2.23 10.33; Ta -3.30 -1.24 10.37; Ni -2.00 -2.29 -10.55; Ta 3.39 2.61 10.15; Ni 1.85 -2.31 -10.69; Si -3.90 3.20 -9.89; Ta 4.39 -0.15 10.25; Ta -2.23 3.72 10.33; Ta -4.23 1.54 10.33; Si 5.59 -0.10 -9.93; Ni 3.68 0.99 -10.76; Si -0.10 -1.20 -11.36; Ni -3.91 1.04 -10.70; Si -7.72 0.98 -8.43; Si -5.80 -0.11 -9.94; Si -2.00 2.11 -11.55; Si 1.82 2.11 -11.70; Si -3.88 -1.19 -11.36; Si 3.72 -1.19 -11.55; Ni 5.59 -2.31 -10.69; Si -1.90 -0.26 12.42; Si 1.80 -0.29 12.44; Ta -6.98 2.15 10.25; Ta 7.32 -0.68 10.37; Si -0.23 -3.35 12.42; Si -0.20 3.35 12.44; Ni 1.85 2.11 12.79; Si -5.80 2.11 -11.55; Si -0.05 1.03 -13.13; Si -1.96 -2.29 -12.84; Ni -7.67 0.97 -10.77; Si 1.87 -2.31 -13.01; Si -3.86 3.21 12.40; Ni -1.99 2.09 13.08; Ni -0.06 -1.25 13.39; Si -3.85 1.04 -13.01; Si -5.57 -0.03 12.44; Ni 3.79 -1.21 13.08; Si 7.52 -1.17 -11.36; Si 3.73 1.01 -13.13; Si 5.78 0.05 12.42; Ni -3.80 -1.16 13.39; Si 5.63 -2.29 -13.01; Ni -5.77 2.15 13.08; Si -7.66 0.99 -13.13; Ni 7.51 -1.14 13.39"}, "run_times": ["relaxations with the learned potential PET-MAD, which propose the guest's sites, 3 runs (96 to 189 atoms): 83 to 370 s each on 16 vCPUs (AMD EPYC, Intel Xeon).", "r²SCAN relaxation, 9 runs (96 to 189 atoms): 94 to 2,188 s each on 8 vCPUs (AMD EPYC, Intel Xeon).", "r²SCAN single point, with a search for lower electronic states, in the DFT code, 2 runs (96 atoms): 442 to 1,111 s each on 8 vCPUs (AMD EPYC, Intel Xeon).", "PBEsol stresses of the perfect crystal, for its lattice, in the DFT code (3 atoms): 6 s on 16 vCPUs (AMD EPYC).", "PBEsol single point, with a search for lower electronic states, in the DFT code, 2 runs (96 atoms): 231 to 351 s each on 8 vCPUs (AMD EPYC, Intel Xeon).", "RPBE stresses of the perfect crystal, for its lattice, in the DFT code (3 atoms): 6 s on 16 vCPUs (AMD EPYC).", "RPBE single point, with a search for lower electronic states, in the DFT code, 2 runs (96 atoms): 277 to 1,039 s each on 8 vCPUs (AMD EPYC, Intel Xeon).", "r²SCAN single point, with a search for lower electronic states, in the DFT code, 4 runs (189 atoms): 1,435 to 3,196 s each on 16 vCPUs (AMD EPYC, Intel Xeon).", "PBEsol single point, with a search for lower electronic states, in the DFT code, 2 runs (189 atoms): 946 to 1,068 s each on 16 vCPUs (AMD EPYC, Intel Xeon).", "RPBE single point, with a search for lower electronic states, in the DFT code, 2 runs (189 atoms): 901 to 1,608 s each on 16 vCPUs (AMD EPYC, Intel Xeon).", "r²SCAN relaxation (189 atoms): 541 s on 16 vCPUs (AMD EPYC).", "r²SCAN relaxation, 3 runs (189 atoms): 18 to 20 s each on one H100.", "r²SCAN single point, with a search for lower electronic states, in the DFT code (189 atoms): 302 s on one H200.", "r²SCAN single point, with a search for lower electronic states, in the DFT code (189 atoms): 9,993 s on 32 vCPUs (Intel Xeon).", "r²SCAN single point, with a search for lower electronic states, in the DFT code, in which at least one calculation stopped for want of memory (189 atoms): 10,489 s on 32 vCPUs (AMD EPYC).", "r²SCAN single point, with a search for lower electronic states, in the DFT code (189 atoms): 285 s on one H100.", "PBEsol single point, with a search for lower electronic states, in the DFT code, 2 runs (189 atoms): 54 to 60 s each on one H100.", "PBEsol single point, with a search for lower electronic states, in the DFT code (189 atoms): 49 s on one H200.", "RPBE single point, with a search for lower electronic states, in the DFT code, 2 runs (189 atoms): 55 to 59 s each on one H100.", "RPBE single point, with a search for lower electronic states, in the DFT code (189 atoms): 52 s on one H200."]}